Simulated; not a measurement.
{"formula": "Na", "space_group": "Im-3m", "property": "relaxed structure and ground state", "method": {"name": "vdW-DF3-opt2", "program": "VASP 6.6.1", "in_general": "The crystal is relaxed with density functional theory in VASP, a plane-wave PAW code, using vdW-DF3-opt2, a nonlocal van der Waals functional, with spin. DFT starts from a learned potential's guess (PET-MAD or PET-OMat) where that lies near the starting structure, and from the starting structure too where the guess goes far. A few collinear magnetic orders are tried wherever a moment survives, and the relaxation keeps the starting symmetry unless such an order lowers it. All this is at 0 K, for perfectly ordered crystals, without zero-point energy, spin–orbit coupling or a Hubbard U. VASP gives the energies, forces and stresses, and our own optimiser moves the atoms and the cell, with the stress corrected for the finite cutoff."}, "values": {"volume_Å3_per_atom": 35.77, "density_g_per_cm3": 1.07, "formation_energy_eV_per_atom": 0.0, "band_gap_eV": 0.0, "magnetic_order": "none"}, "structure": {"cell": {"a": 4.151}, "sites": [["Na", "2a", 0, 0, 0]], "relaxed_in": "vdW-DF3-opt2", "starting_structure": "a measured one from the Crystallography Open Database", "before_relaxation": {"space_group": "Im-3m", "cell": {"a": 4.235}, "sites": [["Na", "2a", 0, 0, 0]]}}, "measured": ["Measured at 78 K: a = 4.235 Å (Barrett, Acta Crystallographica, 1956; COD 9011002). The relaxed volume is 5.8% smaller."], "notes_on_the_results": {"notes": ["Relaxed Na: space group Im-3m, 1 atom in the primitive cell, 35.77 Å³ per atom, 1.07 g/cm³", "Neighbours: Na has 14 Na (8 at 3.60 and 6 at 4.15 Å).", "Formation energy: 0.000 eV per atom, from bcc Na (space group Im-3m).", "Magnetism: no moments survive from a start with parallel spins. The first, coarse run had moments, which died in the relaxation.", "Band gap (vdW-DF3-opt2): none, so it is a metal. The density of states at the Fermi level, averaged over about 0.1 eV, is 0.45 per eV per atom."]}, "run_times": {"this_calculation": ["VASP, vdW-DF3-opt2 single point (1 atom, 5×5×5 k-mesh, spin-polarised, light settings): 6 s on 16 vCPUs (AMD EPYC).", "The learned potential PET-OMat, finite-difference Hessian to precondition DFT's relaxation, 3 runs (1 atom): 9 s each on 4 vCPUs (Intel Xeon), summing to 27 s.", "VASP, vdW-DF3-opt2 relaxation, 3 runs (1 atom): from 24 s (15×15×15 k-mesh, 3 steps) to 47 s (11×11×11 k-mesh, spin-polarised, 4 steps) on 16 vCPUs, summing to 1.8 min.", "VASP, vdW-DF3-opt2 single point with band energies (1 atom, 11×11×11 k-mesh, bands at 132 k-points): 21 s on 16 vCPUs (AMD EPYC).", "Together these used 38 vCPU-minutes."]}}